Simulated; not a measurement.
{"formula": "Cu2SiS3", "space_group": "Cc", "property": "barrier to an ion's migration", "of": {"ion": "Cu", "charge": 1, "mechanism": "interstitial", "path": "the easiest that leads in all three directions"}, "method": {"name": "r²SCAN in a supercell, on paths from nudged elastic bands in the learned potential PET-MAD", "program": "The DFT code, with UPET 0.3.1 and ASE 3.30 for the paths", "known_error": "For insulators' own interstitials we have compared only four barriers with measurements, and plain r²SCAN was 0.2 to 0.4 eV too low for F in three fluorites, and 0.06 for Ag in AgBr."}, "notes": ["The barrier is the least energy, above the lowest form of one isolated interstitial, at which the hops that were found join into one network in three directions. The energy to make the interstitial, its binding to other defects, and zero-point motion are left out.", "The supercell has 60 atoms and repeats every 10.2 Å, with the crystal's lattice held. The interstitial is made by adding Cu⁺, against a uniform background charge, so no polaron goes with it.", "The potential's own figures, the hops' lengths and the size corrections come from structures that the learned potential PET-MAD relaxed and DFT didn't. The potential was trained on r²SCAN, and has no notion of charge.", "Each energy has its own size correction, for the strain between the defect and its periodic copies, which the potential finds in a cell of 300 atoms.", "An element's sites are numbered in the order in which the structure lists them.", "The search follows a limited number of forms and hops, and can miss a lower path.", "Fixed settings of the search for hops, unless a run says otherwise: BFGS relaxes the defect's forms to 0.015 eV/Å or for 150 steps, whichever comes first. Each hop is first relaxed halfway along, in up to 5 of the roomiest ways past the atoms in between. Only hops that may bear on a barrier, and a few more, get a band, by one of those ways. Another way gets one only if its middle lies below that band's top, so a lower way can be missed. A band starts with 5 to 9 images between its ends, and has springs of 1 eV/Å² and the improved tangent. FIRE moves it to 0.3 eV/Å or for 25 steps, and then, with its top image climbing and looser limits for the others, to 0.04 eV/Å or for 80 steps. A band that passes a resting place is split there. A top image that hasn't settled is then moved on its own, by BFGS. A hop is given up if its ends relax to other places, if over 0.12 eV/Å is left on its top image, or if an atom jumps over 2.2 Å between images. In a larger cell BFGS relaxes each form and saddle to 0.01 eV/Å or for 110 steps, with a saddle kept from moving along its unstable mode, or along its band if none is found. It counts as lost there if its fastest atom's distance to one of its 4 nearest neighbours changes by over 0.3 Å. Any band still running 120 minutes into the search is stopped, and so is any relaxation at 180 minutes.", "Fixed settings of the denser bands in PET-MAD: up to 12 hops that still have no saddle, and may decide the easiest path or the barrier that was asked for, get such bands from two starts, and keep the lower. Those have 7 to 35 images between their ends, whatever number the run has set, and springs of 5 eV/Å². FIRE moves them whole for up to 250 steps, and only then do their top images climb, by BFGS. They are given up 220 minutes into the search, and in this potential the search's other two limits on time are 180 minutes longer than usual.", "Fixed settings of DFT's correction of a hop: it takes up to 10 quasi-Newton steps, which start from the potential's force constants and move no atom over 0.2 Å. They end once the next is predicted to change the energy by under 0.02 eV, or 0.06 after the last that is allowed, and that change is added. A saddle whose first forces reach 0.15 eV/Å (rms) is also tested by a step off it, if any step is left.", "The remaining notes are on the crystal's structure and ground state.", "r²SCAN puts Cu's and Ag's filled d levels too high, so such a compound's gap is typically 0.6 to 1.1 eV too narrow, and can close."], "structure": {"cell": {"a": 6.308, "b": 11.103, "c": 6.288, "beta": 108.32}, "sites": [["Cu", "4a", 0, 0.0875, 0], ["Cu", "4a", 0, 0.2549, 0.4969], ["Si", "4a", 0.0215, 0.4152, 0.0197], ["S", "4a", 0.3716, 0.4158, 0.1168], ["S", "4a", 0.3821, 0.2387, 0.6171], ["S", "4a", 0.387, 0.0758, 0.1442]], "relaxed_in": "r²SCAN", "starting_structure": "a calculated one from the Materials Project"}, "values": {"barrier_in_all_three_directions_eV": 0.25, "hops_calculated_in_DFT": [{"between": "form A and form C", "atoms_move_by_Å": [1.96, 1.27], "saddle_above_the_lowest_form_eV": 0.13}, {"between": "form B and form D", "atoms_move_by_Å": [1.44, 1.3], "saddle_above_the_lowest_form_eV": 0.16}, {"between": "form A and form D", "atoms_move_by_Å": [1.47, 1.27], "saddle_above_the_lowest_form_eV": 0.17}, {"between": "form A and form C", "atoms_move_in_step": false, "atoms_move_by_Å": [2.56, 2.51, 1.27], "saddle_above_the_lowest_form_eV": 0.17}, {"between": "form C and form C", "atoms_move_by_Å": [2.65, 2.51], "saddle_above_the_lowest_form_eV": 0.17}, {"between": "form B and form C", "atoms_move_by_Å": [2.1, 1.33], "saddle_above_the_lowest_form_eV": 0.2}, {"between": "form B and form C", "atoms_move_in_step": false, "atoms_move_by_Å": [2.51, 2.5, 1.44], "saddle_above_the_lowest_form_eV": 0.2}, {"between": "form C and form D", "atoms_move_by_Å": [2.52, 1.96], "saddle_above_the_lowest_form_eV": 0.22}, {"between": "form A and form C", "atoms_move_by_Å": [2.16, 1.43], "saddle_above_the_lowest_form_eV": 0.22}, {"between": "form A and form D", "atoms_move_by_Å": [2.47, 2.41, 1.43], "saddle_above_the_lowest_form_eV": 0.25}, {"between": "form B and form D", "atoms_move_by_Å": [2.61, 1.96, 1.33], "saddle_above_the_lowest_form_eV": 0.25}, {"between": "form B and form C", "atoms_move_in_step": false, "atoms_move_by_Å": [2.65, 2.61, 1.33], "saddle_above_the_lowest_form_eV": 0.26}, {"between": "form B and form C", "atoms_move_by_Å": [2.04, 1.44], "saddle_above_the_lowest_form_eV": 0.26}, {"between": "form B and form D", "atoms_move_by_Å": [2.5, 2.41, 1.44], "saddle_above_the_lowest_form_eV": 0.26}, {"between": "form A and form D", "atoms_move_in_step": false, "atoms_move_by_Å": [2.82, 1.96, 1.27], "saddle_above_the_lowest_form_eV": 0.26}, {"between": "form C and form D", "atoms_move_by_Å": [2.52, 2.41], "saddle_above_the_lowest_form_eV": 0.27}, {"between": "form D and form D", "atoms_move_by_Å": [2.41, 1.96], "saddle_above_the_lowest_form_eV": 0.27}, {"between": "form B and form D", "atoms_move_in_step": false, "atoms_move_by_Å": [2.87, 1.96, 1.44], "saddle_above_the_lowest_form_eV": 0.28}, {"between": "form C and form D", "length_Å": 3.76, "direction": "along ⟨120⟩", "saddle_above_the_lowest_form_eV": 0.31}], "energy_above_the_lowest_form_eV": {"form A": 0.0, "form B": 0.03, "form C": 0.05, "form D": 0.11}, "neighbours_of_the_ion_that_moves_farthest": {"at_the_limiting_saddle": "2 S at 2.30 to 2.34 Å and 1 Si at 2.57 Å", "nearest_other_atom_there": "Cu at 2.39 Å", "nearest_S_there_had_they_not_moved": "2.28 to 2.33 Å"}, "size_correction_in_the_barrier_eV": -0.03, "by_the_learned_potential_alone": {"barrier_in_all_three_directions_eV": 0.25, "energies_along_the_limiting_hop_without_size_correction_eV": [0.0, 0.17, 0.28, 0.24, 0.15, 0.15, 0.12], "limiting_hop_bows_by_Å": 0.5}}, "ground_state": {"method": "r²SCAN", "program": "dft", "energy_above_hull_meV_per_atom": 6, "magnetic_order": "none"}, "notes_on_the_results": {"notes": ["As the potential relaxes it, without DFT, the interstitial can rest in several forms. Form A is a pair of Cu atoms 2.38 Å apart, in place of one on a site of Cu2. Form B, which is 0.04 eV higher, is a pair of Cu atoms 2.40 Å apart, in place of one on a site of Cu2. Form C, which is 0.06 eV higher, is at (0.24, 0.26, 0.26), with 4 S at 2.27 to 2.47 Å, 2 Si at 2.57 to 2.85 Å and 4 Cu at 2.54 to 2.61 Å. Form D, which is 0.09 eV higher, is at (0.89, 0.09, 0.26), with 3 S at 2.21 to 2.32 Å, 1 more S at 3.09 Å, 2 Si at 3.13 to 3.28 Å, 3 Cu at 2.49 Å and 1 more Cu at 3.06 Å.", "On the potential's interstitial and saddle, r²SCAN found forces of 0.09 eV/Å (rms). Relaxing them in r²SCAN moved atoms by up to 0.18 Å. That took 1 step for the interstitial and 1 step for the saddle.", "Of 40 candidate hops, the potential has a finished band for 35. The search dropped 3 of the 40 beforehand, for lying over about 5 eV halfway or for sliding to another resting place. With no correction for the cell's size, it has the limiting hop's top at 0.28 eV. The lowest hops that this calculation left to the potential are one from form B to form D, in which 2 atoms move together, by 2.68 and 1.33 Å, with its top at 0.32 eV; one from form A to form D, in which 3 atoms move together, by 2.47, 1.96 and 1.43 Å, at 0.32 eV; one from form B to form B, in which 3 atoms move, but not in step, by 2.99, 1.44 and 1.33 Å, at 0.33 eV. Those with no finished band include one from form A to form B, in which 3 atoms move, by 1.64, 1.43 and 1.33 Å, whose roughly relaxed middle lies at 0.37 eV.", "The easiest path, which crosses the crystal along [101], takes 0.17 eV, by a calculation that rests partly on structures which only the potential relaxed.", "In the supercell the potential has 0.18 eV for the saddle that limits its own easiest path, and on the same structures, with no atom moved, a second potential, PET-OMat, has 0.25 eV."]}, "run_times": {"this_property": ["The learned potential PET-MAD, relaxations and nudged elastic bands for an interstitial's hops, then single points of the smaller cell in PET-OMat (61 atoms, at least 35 paths, minima and saddles relaxed again with 301 atoms): 70 min on 16 vCPUs (AMD EPYC).", "The learned potential PET-MAD, finite-difference Hessian to precondition DFT's steps, 23 runs (61 atoms): 35 to 63 s each on 4 vCPUs, summing to 21 min.", "r²SCAN single point, 8 runs (61 atoms, 1 k-point, charged cell): 17 to 24 s each on 4 vCPUs (AMD EPYC), summing to 2.6 min.", "r²SCAN single point, 38 runs (61 atoms, 1 k-point, charged cell): 15 to 23 s each on 4 vCPUs (AMD EPYC), summing to 13 min.", "Together these used 21 vCPU-hours."]}}